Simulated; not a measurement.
{"formula": "Y2CuIn3", "space_group": "Cm", "property": "relaxed structure and formation energy", "method": {"name": "r²SCAN", "program": "dft", "known_error": "On alloys and other crystals with few anions or none in our tests, it missed measured formation enthalpies by 0.05 eV per atom and volumes by 1.5% on average. Its competing phases and elements may have used any of our builds. Put on one zero, their energies agreed within 0.13 meV per atom in nine of ten, but about one magnetic run in fifty ended in another state."}, "notes": ["The hull is built from a list of measured and predicted phases of these elements, in the same method. Most of those were relaxed by a learned potential and then loosely by DFT, which in a few left the potential's cell as it was.", "In our tests the cohesive energies of 22 transition metals missed by 0.4 eV per atom on average, and a compound carries its elements' errors in proportion.", "The states at the Fermi level are averaged over about 0.1 eV.", "A label such as Y1 counts that element's sites, in the structure's order.", "The formation energy is relative to hcp Y (ferromagnetic in r²SCAN, unlike the real metal; the moments lower that metal by about 40 meV per Y atom), fcc Cu and tetragonal In."], "caution": "Some of these results are doubtful; see the notes after them.", "values": {"formation_energy_eV_per_atom": -0.515, "energy_above_hull_meV_per_atom": 33, "cohesive_energy_eV_per_atom": 3.74, "band_gap_eV": 0.0, "states_at_fermi_level_per_eV_per_atom": 0.48, "unenhanced_sommerfeld_coefficient_mJ_per_K2_per_mol_of_atoms": 1.12, "density_g_per_cm3": 6.91, "volume_Å3_per_atom": 23.47, "magnetic_order": "ferromagnetic", "kind_of_order_is_decided_in_this_method": true, "net_moment_μB_per_formula_unit": 0.56, "dimensions_of_bonding": 3, "is_polar": true, "nearest_neighbours_Å": {"Cu–In": 2.63, "Y–Cu": 3.19, "Y–In": 3.19}, "neighbours": {"Y1": "3 Cu (1 at 3.19 and 2 at 3.52 Å), 9 In at 3.21 to 3.41 Å and 2 Y at 3.69 and 3.74 Å", "Y2": "9 In at 3.19 to 3.65 Å, 3 Cu (2 at 3.21 and 1 at 3.26 Å) and 2 Y at 3.69 and 3.74 Å", "Cu": "4 In (3 at 2.63 and 1 at 2.84 Å) and 6 Y at 3.19 to 3.52 Å", "In1": "1 Cu at 2.84 Å, 3 In (2 at 2.86 and 1 at 2.87 Å) and 6 Y at 3.19 to 3.41 Å", "In2": "1 Cu at 2.63 Å, 3 In (2 at 2.86 and 1 at 3.33 Å) and 6 Y at 3.19 to 3.65 Å", "In3": "2 Cu at 2.63 Å, 2 In at 2.87 and 3.33 Å and 6 Y at 3.21 to 3.36 Å"}, "lowest_mixture_of_other_formulas": [{"formula": "Y3In5", "space_group": "Pnma", "share_of_atoms": 0.667, "formation_energy_eV_per_atom": -0.621, "structure_is_from": "the Materials Project"}, {"formula": "YCu4In", "space_group": "F-43m", "share_of_atoms": 0.167, "formation_energy_eV_per_atom": -0.304, "structure_is_from": "the Materials Project"}, {"formula": "YCuIn", "space_group": "P-62m", "share_of_atoms": 0.167, "formation_energy_eV_per_atom": -0.5, "structure_is_from": "the Materials Project"}], "energy_above_that_mixture_meV_per_atom": 33}, "structure": {"cell": {"a": 10.888, "b": 4.706, "c": 7.361, "beta": 131.69}, "sites": [["Y", "2a", 0, 0, 0], ["Y", "2a", 0.0598, 0, 0.5554], ["Cu", "2a", 0.3512, 0, 0.5378], ["In", "2a", 0.3635, 0, 0.1649], ["In", "2a", 0.6665, 0, 0.9285], ["In", "2a", 0.708, 0, 0.4193]], "relaxed_in": "r²SCAN", "before_relaxation": {"source": "a calculated one from the Alexandria database", "space_group": "Cm", "cell": {"a": 10.936, "b": 4.773, "c": 7.284, "beta": 130.73}, "sites": [["Y", "2a", 0, 0, 0], ["Y", "2a", 0.0233, 0, 0.5182], ["Cu", "2a", 0.3321, 0, 0.519], ["In", "2a", 0.3445, 0, 0.1347], ["In", "2a", 0.6534, 0, 0.8871], ["In", "2a", 0.694, 0, 0.4364]]}}, "notes_on_the_results": {"notes": ["DFT reaches this structure both by itself and after a learned potential has taken the relaxation's first steps. No distortion of lower symmetry was looked for, except any that an order of spins or orbitals brings, so the crystal may be unstable against one.", "Another structure of this formula, one built by analogy with a form of Y₂CuGa₃, in space group P3m1, lies 26 meV per atom below the crystal. That structure has a formation energy of −0.541 eV per atom and 23.7 Å³ per atom, and is listed with 6 atoms in its primitive cell. On its own mesh of k-points, that structure's gap is zero in r²SCAN.", "DFT often gives a metal weak moments that the real one lacks, so this one's may not be real."]}, "run_times": {"relaxation_and_ground_state": ["The learned potential PET-MAD, first guess at the structure, which DFT may not use (6 atoms): 12 s on 4 vCPUs (AMD EPYC).", "r²SCAN single point, 8 runs (6 atoms): from 14 s (60 k-points, spin-polarised) to 56 s (648 k-points) on 4 vCPUs (Intel Xeon), summing to 4.5 min.", "r²SCAN single point, 5 runs (spin-polarised): from 21 s to 47 s (both of those: 12 atoms, 128 k-points, light settings) on 16 vCPUs, summing to 2.7 min.", "r²SCAN relaxation, 5 runs (6 atoms): from 14 s (96 k-points, spin-polarised, 5 steps) to 34 s (288 k-points, spin-polarised, 6 steps) on 16 vCPUs (AMD EPYC), summing to 1.7 min.", "r²SCAN single point with band energies (6 atoms, 648 k-points, bands at 404 k-points, spin-polarised): 45 s on 16 vCPUs (Intel Xeon).", "Together these used 1.7 vCPU-hours."]}}